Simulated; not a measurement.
{"formula": "Cs2AcBiS4", "space_group": "P2/m", "property": "refractive index and optical absorption", "method": {"name": "r²SCAN+rVV10 by independent particles, moved to HSE06's gap, without excitons, local fields, phonons or spin–orbit coupling", "program": "dft", "known_error": "In our tests on 54 crystals with direct gaps over 1.2 eV, it missed the refractive index measured below the gap by 3% on average, while Abbe numbers were about a quarter too high, and absorption near the edge was often only half the measured."}, "notes": ["If p, d or f levels of Bi form a band edge, spin–orbit coupling mixes them, which can shrink the spread between polarisations.", "The onsets share the error of HSE06's gap. In our tests on 56 compounds of Tl, Pb or Bi, HSE06 without spin–orbit coupling missed the measured gap by 0.5 eV on average, and was usually too wide.", "Coordinates of k are in the reciprocal axes of the conventional cell.", "The remaining notes are on the crystal's structure and ground state.", "Without spin–orbit coupling, the gap in r²SCAN+rVV10 of a compound of Pb, Bi or Po can be far wider than the real one, as it is in PbTe and Bi₂Te₃.", "With spin–orbit coupling a gap in r²SCAN+rVV10 is usually too narrow, so it needn't be nearer the real one than the gap without."], "caution": "Some of these results are doubtful; see the notes after them.", "values": {"refractive_index_at_long_wavelengths": 2.39, "electronic_permittivity": 5.71, "refractive_index_at_589_nm": 2.57, "refractive_index_at_589_nm_by_polarisation": {"perpendicular to the ab plane": 2.45, "along a": 2.59, "along b": 2.67}, "birefringence_at_long_wavelengths": 0.154, "birefringence_at_589_nm": 0.223, "abbe_number": null, "onset_of_direct_absorption_at_1_per_μm_eV": 2.99, "onset_above_band_gap_eV": 0.48, "onset_of_direct_absorption_at_10_per_μm_eV": 3.41, "direct_absorption_at_589_nm_per_μm": 0, "efficiency_of_an_ideal_solar_cell_0.5_μm_thick_by_direct_absorption_percent": 4.1}, "structure": {"cell": {"a": 7.442, "b": 4.314, "c": 8.434, "beta": 107.17}, "sites": [["Cs", "1a", 0, 0, 0], ["Cs", "1e", 0.5, 0.5, 0], ["Bi", "1f", 0, 0.5, 0.5], ["Ac", "1g", 0.5, 0, 0.5], ["S", "2m", 0.2208, 0, 0.6919], ["S", "2n", 0.2575, 0.5, 0.3049]], "relaxed_in": "r²SCAN+rVV10", "starting_structure": "a calculated one from the Alexandria database"}, "ground_state": {"method": "r²SCAN+rVV10", "program": "dft", "energy_above_hull_meV_per_atom": 8, "magnetic_order": "none"}, "notes_on_the_results": {"notes": ["Every transition is moved up by 0.40 eV, which makes the least direct gap 2.87 eV, as in HSE06. The band gap in HSE06 is 2.51 eV, and without phonons nothing is absorbed between the two.", "The transition across r²SCAN+rVV10's least direct gap, at the zone-boundary point k = (0.5, 0, 0), is allowed: its Kane energy 2|p|²/m is 1.12 eV, as a mean over polarisations.", "Some polarisation reaches 1 per μm at 2.89 eV, and at 3.23 eV all of them do, a spread of 0.34 eV. The first polarisation lies at 28° from a and the last at 29° from c, 71° apart.", "Up to 10 eV, the mean ε₂, smoothed by 0.1 eV, has peaks of 12 at 4.8 eV and 5.5 at 7.6 eV.", "The mean index rises by 0.1678 from 656 to 486 nm, for an Abbe number of 9.4, which doesn't count, since with phonons the crystal would absorb some of that light across its indirect gap.", "Sunlight (AM1.5G) offers 6.1 mA/cm² above the band gap of 2.51 eV, of which a film 500 nm thick on a mirror, with no reflection at its front, absorbs 2.1 by direct transitions. With only the radiative loss of a perfect absorber with that gap, a film's efficiency would be 4.1%. With so indirect a gap a real film also absorbs with a phonon's help, as silicon does, and could be far more efficient.", "Spin–orbit coupling, which is left out, narrows the least direct gap by 0.51 eV, and may move the onsets by as much. A solar cell's efficiency could be far from this one."]}, "run_times": {"this_property": ["HSE06 single point with band energies (8 atoms, 48 k-points, bands at 4 k-points): 13 s on 16 vCPUs (AMD EPYC).", "r²SCAN+rVV10 single point with independent-particle optics, 2 runs (8 atoms, 72 k-points): 53 s (1 k-point for the optics, 29 empty bands) and 4.1 min (58 empty bands, k·p interpolation between the k-points) on 4 vCPUs.", "Together these used 23 vCPU-minutes."]}}